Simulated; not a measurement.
{"formula": "CaAu2F12", "space_group": "C2", "property": "spin–orbit splittings at the band edges", "method": {"name": "r²SCAN with spin–orbit coupling", "program": "dft", "known_error": "In our tests on 11 semiconductors with no atom heavier than tellurium, r²SCAN's split-off energies were typically 5% under the measured ones (in Carrier and Wei, arXiv:cond-mat/0403409), while its gaps are usually too narrow, and its spin splittings have had only one test against measurement (Sakano et al., arXiv:1205.3005)."}, "notes": ["The bands, and so the gap, were made self-consistent with spin–orbit coupling, with no atom moved.", "Coordinates of k are in the reciprocal axes of the conventional cell.", "The remaining notes are on the crystal's structure and ground state.", "In our tests on compounds of Rh, Ir, Pd, Pt or Au with oxygen or a halogen, the gap in r²SCAN+rVV10 was typically 30 to 50% narrower than HSE06's, which may itself be too wide."], "caution": "Some of these results are doubtful; see the notes after them.", "values": {"r²SCAN_gap_without_the_coupling_eV": 2.48, "r²SCAN_gap_with_the_coupling_eV": 2.47, "valence_top_at": "near k = (0.46, 0.29, −0.12)", "conduction_bottom_at": "near k = (0.04, 0.96, −0.04)", "valence_spin_splitting_meV": 17, "valence_spin_splitting_coefficient_α_eV_Å": 0.09, "conduction_spin_splitting_meV": 2, "conduction_spin_splitting_coefficient_α_eV_Å": "under 0.05"}, "structure": {"cell": {"a": 5.104, "b": 8.717, "c": 9.591, "beta": 100.35}, "sites": [["Ca", "2a", 0, 0, 0], ["Au", "4c", 0.0849, 0.6629, 0.2642], ["F", "4c", 0.0921, 0.5033, 0.8614], ["F", "4c", 0.1221, 0.8126, 0.8616], ["F", "4c", 0.146, 0.1734, 0.8567], ["F", "4c", 0.1865, 0.6542, 0.6277], ["F", "4c", 0.2171, 0.0135, 0.6218], ["F", "4c", 0.2414, 0.32, 0.6213]], "relaxed_in": "r²SCAN+rVV10", "starting_structure": "a guess, made by putting other elements into another crystal's structure, and relaxing or resizing it with learned potentials"}, "ground_state": {"method": "r²SCAN+rVV10", "program": "dft", "energy_above_hull_meV_per_atom": 0, "magnetic_order": "none"}, "notes_on_the_results": {"notes": ["r²SCAN's gap with the coupling, 2.47 eV, is well under HSE06's with spin–orbit coupling, 4.15, which can make the spin splittings many times too large.", "Without the coupling, neither edge is a threefold level that lies clear of the other bands, so no split-off energy is given.", "Spins at the valence edge: the band's two branches lie 17 meV apart. The edge lies 0.184 Å⁻¹ from the zone-boundary point k = (0.5, 0.5, 0), where time reversal makes them meet, and 9.1 meV higher than the band there. Near that point they part by 2αk, with a linear coefficient α of 0.09 eV Å roughly along [3 −1 1], under 0.05 roughly along [2 1 −3], and next to nothing at right angles to both. The spins keep mostly to one axis, roughly along [3 1 −1]. Their component along it makes up 90% of their squared length, with each direction of k weighted by its splitting squared. The points that are equivalent to it, or nearly, have other axes, and over them all the share is 82%. Rashba's pattern makes up 57% of the spins' squared length, with the same weights.", "Spins at the conduction edge: the band's two branches lie 1.6 meV apart. The edge lies 0.062 Å⁻¹ from the zone-boundary point k = (0, 1, 0), where time reversal makes them meet, and under 1 meV lower than the band there. Near that point they have no splitting that is linear in k, or one with a coefficient under 0.05 eV Å. The fit gives about 0.015, which is too small to be resolved here.", "The remaining notes are on the crystal's structure and ground state.", "The crystal's relaxation began in space group P1 with 15 atoms in the primitive cell, and ended within 0.03 Å of the higher symmetry of space group C2.", "An estimate puts this formula's other structure higher. It rests on a stored DFT result in the DFT code's r²SCAN, shifted by a fit to the scale of the DFT code's r²SCAN+rVV10. Only the shift depends on a structure that a learned potential relaxed."]}, "run_times": {"this_property": ["r²SCAN single point (15 atoms, 60 k-points): 28 s on 4 vCPUs (AMD EPYC).", "r²SCAN single point (15 atoms, 224 k-points): 22 s on 16 vCPUs (AMD EPYC).", "r²SCAN single point with band energies, 2 runs (15 atoms, 60 k-points): 12 s (bands at 37 k-points) and 18 s (bands at 133 k-points) on 16 vCPUs (AMD EPYC).", "r²SCAN+SOC single point with band energies (15 atoms, 60 k-points, with a search for the band edges over many further k-points): 68 s on 16 vCPUs (AMD EPYC).", "Together these used 34 vCPU-minutes."]}}